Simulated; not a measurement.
{"formula": "V6WCr5", "space_group": "Cmmm", "property": "relaxed structure and formation energy", "method": {"name": "r²SCAN", "program": "dft", "known_error": "On magnetic metals in our tests, it missed measured formation enthalpies by 0.08 eV per atom and volumes by 2% on average. Its competing phases and elements may have used any of our builds. Put on one zero, their energies agreed within 0.13 meV per atom in nine of ten, but about one magnetic run in fifty ended in another state."}, "notes": ["A learned potential took the relaxation's first steps, and DFT finished it. No distortion of lower symmetry was looked for, except any that an order of spins or orbitals brings, so the crystal may be unstable against one.", "The values with spin–orbit coupling rest on a further run, with no atom moved and the spins started along c. All the others leave it out.", "The hull is built from a list of measured and predicted phases of these elements, in the same method. Most of those were relaxed by a learned potential and then loosely by DFT, which in a few left the potential's cell as it was.", "In our tests the cohesive energies of 22 transition metals missed by 0.4 eV per atom on average, and a compound carries its elements' errors in proportion.", "The states at the Fermi level are averaged over about 0.1 eV.", "A label such as V1 counts that element's sites, in the structure's order.", "The formation energy is relative to bcc V, bcc W and antiferromagnetic bcc Cr.", "Our list of phases has no other structure of this formula, so none was compared.", "r²SCAN puts the magnetic metals Cr, Fe and Co too low in energy beside many of their compounds, so one that has been made can seem unstable, most of all where that element is among its competing phases. In our tests, the formation energies of CoSb, Co₂P, Zr₂Co, HfCo₂, FeGe, FeSi and Cr₃Si lay about 0.1 to 0.2 eV per atom above measured ones, but those of Pt's alloys with Cr or Fe (CrPt₃, FePt, FePt₃ and Fe₃Pt) lay about as far below.", "r²SCAN can give a metal moments that are too large, or that the real one lacks, and can choose the wrong order."], "values": {"formation_energy_eV_per_atom": 0.04, "energy_above_hull_meV_per_atom": 59, "cohesive_energy_eV_per_atom": 4.41, "band_gap_eV": 0.0, "states_at_fermi_level_per_eV_per_atom": 1.04, "unenhanced_sommerfeld_coefficient_mJ_per_K2_per_mol_of_atoms": 2.46, "density_g_per_cm3": 7.99, "volume_Å3_per_atom": 12.98, "magnetic_order": "ferrimagnetic", "kind_of_order_is_decided_in_this_method": true, "net_moment_μB_per_formula_unit": 2.94, "formation_energy_with_spin_orbit_eV_per_atom": 0.042, "band_gap_with_spin_orbit_eV": 0.0, "states_at_fermi_level_with_spin_orbit_per_eV_per_atom": 1.04, "dimensions_of_bonding": 3, "is_polar": false, "nearest_neighbours_Å": {"V–Cr": 2.52, "V–W": 2.59}, "neighbours": {"V1": "6 Cr (2 at 2.54, 2 at 2.55 and 2 at 2.61 Å), 2 W at 2.59 Å and 6 V (1 at 2.88, 4 at 2.98 and 1 at 3.04 Å)", "V2": "7 Cr at 2.52 to 2.58 Å, 1 W at 2.60 Å and 6 V (3 at 2.92, 2 at 2.98 and 1 at 3.00 Å)", "W": "8 V (4 at 2.59 and 4 at 2.60 Å) and 6 Cr (2 at 2.96 and 4 at 2.98 Å)", "Cr1": "8 V (4 at 2.54 and 4 at 2.58 Å), 2 W at 2.96 Å and 4 Cr at 2.97 Å", "Cr2": "8 V (2 at 2.53, 4 at 2.58 and 2 at 2.61 Å), 4 Cr (2 at 2.92 and 2 at 2.96 Å) and 2 W at 2.98 Å", "Cr3": "8 V (2 at 2.52 and 6 at 2.55 Å) and 6 Cr (2 at 2.95, 2 at 2.96 and 2 at 2.97 Å)"}, "lowest_mixture_of_other_formulas": [{"formula": "V9W", "space_group": "P2_1/m", "share_of_atoms": 0.476, "formation_energy_eV_per_atom": -0.027, "structure_is_by_analogy": true}, {"formula": "Cr", "share_of_atoms": 0.417}, {"formula": "V2W", "space_group": "P-3m1", "share_of_atoms": 0.107, "formation_energy_eV_per_atom": -0.06, "structure_is_from": "Alexandria"}], "energy_above_that_mixture_meV_per_atom": 59}, "structure": {"cell": {"a": 4.184, "b": 12.579, "c": 5.92}, "sites": [["V", "4k", 0, 0, 0.2566], ["V", "8n", 0, 0.331, 0.2537], ["W", "2b", 0.5, 0, 0], ["Cr", "2c", 0.5, 0, 0.5], ["Cr", "4i", 0, 0.169, 0], ["Cr", "4j", 0, 0.1674, 0.5]], "relaxed_in": "r²SCAN", "before_relaxation": {"source": "a calculated one from the Alexandria database", "space_group": "Cmmm", "cell": {"a": 4.167, "b": 12.489, "c": 5.908}, "sites": [["V", "4k", 0, 0, 0.2571], ["V", "8n", 0, 0.3301, 0.2536], ["W", "2b", 0.5, 0, 0], ["Cr", "2c", 0.5, 0, 0.5], ["Cr", "4i", 0, 0.1686, 0], ["Cr", "4j", 0, 0.1672, 0.5]]}}, "run_times": {"relaxation_and_ground_state": ["The learned potential PET-OMat, first guess at the structure, which DFT may not use (12 atoms): 6 s on 4 vCPUs (Intel Xeon).", "r²SCAN single point, 2 runs (12 atoms, spin-polarised): 57 s (72 k-points) and 81 s (200 k-points, light settings) on 4 vCPUs (AMD EPYC).", "r²SCAN relaxation, 11 runs: from 17 s (12 atoms, 270 k-points, 8 steps) to 1.9 min (24 atoms, 280 k-points, spin-polarised, 6 steps) on 16 vCPUs (AMD EPYC), summing to 7.8 min.", "r²SCAN single point, 40 runs (12 atoms): from 13 s (192 k-points, light settings) to 71 s (200 k-points, spin-polarised, light settings) on 4 vCPUs (AMD EPYC), summing to 26 min.", "r²SCAN single point, 47 runs (spin-polarised): from 8 s (12 atoms, 192 k-points, light settings) to 45 s (24 atoms, 280 k-points) on 16 vCPUs (AMD EPYC), summing to 14 min.", "r²SCAN single point with band energies (12 atoms, 560 k-points, bands at 244 k-points, spin-polarised): 35 s on 16 vCPUs (AMD EPYC).", "r²SCAN single point with density of states (12 atoms, 144 k-points, 1,152-point k-mesh for the density of states, spin-polarised): 21 s on 16 vCPUs (AMD EPYC).", "r²SCAN+SOC single point with density of states (12 atoms, 144 k-points, 1,152-point k-mesh for the density of states): 70 s on 16 vCPUs (AMD EPYC).", "Together these used 8.3 vCPU-hours."]}}